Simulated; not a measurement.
{"formula": "Li2O", "space_group": "Pnma", "property": "spin–orbit splittings at the band edges", "method": {"name": "r²SCAN with spin–orbit coupling", "program": "dft", "known_error": "In our tests on 11 semiconductors with no atom heavier than tellurium, r²SCAN's split-off energies were typically 5% under the measured ones (in Carrier and Wei, arXiv:cond-mat/0403409), while its gaps are usually too narrow, and its spin splittings have had only one test against measurement (Sakano et al., arXiv:1205.3005)."}, "notes": ["The bands, and so the gap, were made self-consistent with spin–orbit coupling, with no atom moved.", "The crystal has an inversion, which with time reversal keeps every level twofold, so no band's spins are split.", "The remaining notes are on the crystal's structure and ground state.", "The gap in r²SCAN is typically 20 to 30% too narrow, by our tests."], "values": {"r²SCAN_gap_without_the_coupling_eV": 6.57, "r²SCAN_gap_with_the_coupling_eV": 6.57, "valence_top_at": "Γ", "conduction_bottom_at": "Γ", "valence_spin_splitting_meV": 0, "valence_spin_splitting_coefficient_α_eV_Å": 0, "conduction_spin_splitting_meV": 0, "conduction_spin_splitting_coefficient_α_eV_Å": 0}, "measured": ["Measured on Li2O (Fm-3m): band gap 8.0 eV (single crystal).", "Measured on Li2O (Fm-3m): optical gap 6.6 eV (optical absorption)."], "structure": {"cell": {"a": 5.054, "b": 3.09, "c": 5.814}, "sites": [["Li", "4c", 0.0108, 0.25, 0.1589], ["Li", "4c", 0.141, 0.25, 0.58], ["O", "4c", 0.254, 0.25, 0.9006]], "relaxed_in": "r²SCAN", "starting_structure": "a calculated one from the Materials Cloud three-dimensional crystals database, as copied in the data set Massive Atomic Diversity"}, "ground_state": {"method": "r²SCAN", "program": "dft", "energy_above_hull_meV_per_atom": 89, "magnetic_order": "none"}, "notes_on_the_results": {"notes": ["Without the coupling, neither edge is a threefold level that lies clear of the other bands, so no split-off energy is given.", "The remaining notes are on the crystal's structure and ground state.", "The crystal lies 89 meV per atom above another structure of this formula, a measured one (COD 4121514) in space group Fm-3m."]}, "run_times": {"this_property": ["r²SCAN+SOC single point with band energies (12 atoms, 108 k-points, with a search for the band edges): 23 s on 16 vCPUs (AMD EPYC)."]}}